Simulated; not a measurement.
{"formula": "CaAg3Cl6", "space_group": "P-1", "property": "relaxed structure and formation energy", "method": {"name": "r²SCAN+rVV10", "program": "dft"}, "notes": ["The hull is built from a list of measured and predicted phases of these elements, in the same method. Most of those were relaxed by a learned potential and then loosely by DFT, which in a few left the potential's cell as it was.", "In our tests the cohesive energies of 22 transition metals missed by 0.4 eV per atom on average, and a compound carries its elements' errors in proportion.", "A label such as Ag1 counts that element's sites, in the structure's order.", "The formation energy is relative to fcc Ag, fcc Ca and Cl₂ molecules.", "Our list of phases has no other structure of this formula, so none was compared.", "Its gap is called direct or indirect in the zone of the magnetic cell, which is twice as large as the crystal's primitive cell and folds its bands.", "r²SCAN+rVV10 can choose the wrong magnetic order, or give one to a crystal that really has none."], "caution": "Some of these results are doubtful; see the notes after them.", "structure": {"cell": {"a": 6.614, "b": 6.706, "c": 7.067, "alpha": 65.36, "beta": 89.97, "gamma": 62.27}, "sites": [["Ag", "1a", 0, 0, 0], ["Ag", "2i", 0.3097, 0.3938, 0.9355], ["Ca", "1f", 0.5, 0, 0.5], ["Cl", "2i", 0.095, 0.1515, 0.2399], ["Cl", "2i", 0.2438, 0.1491, 0.7689], ["Cl", "2i", 0.3983, 0.4836, 0.2508]], "relaxed_in": "r²SCAN+rVV10", "before_relaxation": {"source": "a calculated one from the Alexandria database", "space_group": "P-1", "cell": {"a": 6.756, "b": 6.865, "c": 7.239, "alpha": 64.53, "beta": 89.33, "gamma": 63.67}, "sites": [["Ag", "1a", 0, 0, 0], ["Ag", "2i", 0.2993, 0.3945, 0.9271], ["Ca", "1f", 0.5, 0, 0.5], ["Cl", "2i", 0.1115, 0.1625, 0.2237], ["Cl", "2i", 0.2378, 0.1602, 0.7552], ["Cl", "2i", 0.412, 0.4746, 0.2368]]}}, "values": {"formation_energy_eV_per_atom": -1.243, "energy_above_hull_meV_per_atom": 62, "cohesive_energy_eV_per_atom": 3.2, "band_gap_eV": 0.15, "gap_is_direct": false, "least_direct_gap_eV": 0.23, "density_g_per_cm3": 3.91, "volume_Å3_per_atom": 24.48, "magnetic_order": "antiferromagnetic", "kind_of_order_is_decided_in_this_method": true, "net_moment_μB_per_formula_unit": 0.0, "dimensions_of_bonding": 3, "is_polar": false, "nearest_neighbours_Å": {"Ag–Cl": 2.52, "Ca–Cl": 2.7}, "neighbours": {"Ag1": "6 Cl (2 at 2.52, 2 at 2.53 and 2 at 2.91 Å) [AgCl₆ octahedron, uneven bonds, angles 87 to 93°]", "Ag2": "6 Cl at 2.56 to 3.16 Å [AgCl₆ octahedron, uneven bonds, angles 78 to 106°]", "Ca": "6 Cl (2 at 2.70 and 4 at 2.74 Å) [CaCl₆ octahedron, angles 84 to 96°]", "Cl1": "3 Ag (1 at 2.52, 1 at 2.69 and 1 at 2.92 Å) and 1 Ca at 2.74 Å", "Cl2": "3 Ag (1 at 2.53, 1 at 2.56 and 1 at 3.16 Å) and 1 Ca at 2.74 Å", "Cl3": "3 Ag (1 at 2.59, 1 at 2.67 and 1 at 2.91 Å) and 1 Ca at 2.70 Å"}, "shortest_distances_of_other_pairs_Å": {"Ag–Ca": 3.55, "Ag–Ag": 3.69}, "lowest_mixture_of_other_formulas": [{"formula": "Ag3Cl4", "space_group": "P-1", "share_of_atoms": 0.7, "formation_energy_eV_per_atom": -0.66, "structure_is_by_analogy": true}, {"formula": "CaCl2", "space_group": "Pbca", "share_of_atoms": 0.3, "formation_energy_eV_per_atom": -2.808, "structure_is_by_analogy": true}], "energy_above_that_mixture_meV_per_atom": 62}, "notes_on_the_results": {"notes": ["DFT reaches this structure both by itself and after a learned potential has taken the relaxation's first steps. No distortion of lower symmetry was looked for, except any that an order of spins or orbitals brings, so the crystal may be unstable against one.", "Through its 6 Cl, Ag1 shares edges with 6 Ag, and corners with 6 Ca. Through its 6 Cl, Ag2 shares a face with 1 Ca, edges with 6 Ag, and corners with 3 Ca. Through its 6 Cl, Ca shares faces with 2 Ag, and corners with 12 Ag.", "The CaCl₂ in the mixture lies 10 meV per atom below a measured form, which is in space group Pnnm (COD 1011280).", "In r²SCAN+rVV10, a gap as narrow as this crystal's is often half the real one, or less."], "on_the_method": {"known_error": "On compounds with a large volume per atom in our tests, it missed measured formation enthalpies by 0.06 eV per atom and volumes by 1.7% on average. Its competing phases and elements may have used any of our builds. Put on one zero, their energies agreed within 0.13 meV per atom in nine of ten, but about one magnetic run in fifty ended in another state."}}, "run_times": {"relaxation_and_ground_state": ["The learned potential PET-MAD, first guess at the structure, which DFT may not use (10 atoms): 14 s on 4 vCPUs (AMD EPYC).", "r²SCAN+rVV10 single point, 16 runs (spin-polarised): from 8 s (10 atoms, 48 k-points) to 57 s (10 atoms, 392 k-points) on 16 vCPUs (Intel Xeon), summing to 5.7 min.", "r²SCAN+rVV10 single point (10 atoms, 80 k-points, light settings): 18 s on 4 vCPUs (Intel Xeon).", "r²SCAN+rVV10 relaxation, 2 runs (10 atoms, spin-polarised): 25 s (4×4×4 k-mesh, 6 steps) and 74 s (180 k-points, 12 steps) on 16 vCPUs (Intel Xeon).", "r²SCAN+rVV10 single point with band energies, 2 runs (20 atoms, 192 k-points, spin-polarised): 1.7 min (bands at 152 k-points) and 2.1 min (bands at 74 k-points) on 16 vCPUs (Intel Xeon).", "Together these used 3.0 vCPU-hours."]}}